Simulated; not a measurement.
{"formula": "TbFe3(BO3)4", "space_group": "P3_121", "property": "electric field gradients and quadrupole couplings", "method": {"name": "r²SCAN+U (U = 2.5 eV on Fe)", "program": "our DFT code", "known_error": "In our tests on 74 crystals, none a known magnet or with a U, 83 quadrupole couplings lay typically 10% from the measured ones, but small ones can be far off, and in four salts with nearly degenerate d orbitals Fe's Mössbauer splittings were mostly 1.6 to 3 times too large."}, "notes": ["The gradients are for atoms at rest. Vzz is the tensor's principal value of largest size. A coupling is the size of eQVzz/h, for the isotope's tabulated quadrupole moment Q (Stone, IAEA, INDC(NDS)-0833, 2021). A site's number counts its element's sites in the structure's order.", "The gradients are those of the magnetic state, whose order, uneven filling of the orbitals or slight distortion can give a site a gradient or an asymmetry that the structure's symmetry forbids. Where it makes a site's atoms differ, the largest is given. An NQR line leaves out the hyperfine field of that order, which would split it.", "Any hyperfine field from the 4f moments of Tb is left out.", "The remaining notes are on the crystal's structure and ground state.", "Tb is calculated as trivalent, with its 4f electrons held in the core, so their moment and levels are left out. Its PAW file is pslibrary's, regenerated with an added f projector that was set by agreement with VASP.", "Tb's filled 4f level can really lie above the anions' bands, and narrow the gap greatly.", "In our tests on oxides, the gap in r²SCAN with a U missed measured ones by 0.5 eV on average, and was about as often too wide as too narrow.", "r²SCAN+U can choose the wrong magnetic order, or give one to a crystal that really has none."], "caution": "Some of these results are doubtful; see the notes after them.", "structure": {"cell": {"a": 9.535, "c": 7.578}, "sites": [["Tb", "3a", 0.3352, 0, "1/3"], ["Fe", "3a", 0.8835, 0, "1/3"], ["Fe", "6c", 0.2107, 0.663, 0.9869], ["B", "3b", 0.3317, 0, "5/6"], ["B", "3b", 0.7784, 0, "5/6"], ["B", "6c", 0.127, 0.6775, 0.4829], ["O", "3b", 0.1877, 0, "5/6"], ["O", "3b", 0.9221, 0, "5/6"], ["O", "6c", 0.0053, 0.5313, 0.8534], ["O", "6c", 0.1224, 0.8171, 0.5113], ["O", "6c", 0.1452, 0.4747, 0.1562], ["O", "6c", 0.1471, 0.7852, 0.1467], ["O", "6c", 0.2793, 0.699, 0.4544]], "relaxed_in": "r²SCAN+U (U = 2.5 eV on Fe)", "starting_structure": "a calculated one from the Materials Project"}, "values": {"sites": {"Tb": {"Vzz_1e21_V_per_m2": null}, "Fe1": {"Vzz_1e21_V_per_m2": -1.92, "asymmetry": 0.77}, "Fe2": {"Vzz_1e21_V_per_m2": -1.26, "asymmetry": 0.8}, "B1": {"Vzz_1e21_V_per_m2": 2.84, "asymmetry": 0.01, "Vzz_axis": "along c", "isotope": "11B", "quadrupole_coupling_size_MHz": 2.79, "highest_NQR_line_MHz": 1.39}, "B2": {"Vzz_1e21_V_per_m2": 2.74, "asymmetry": 0.0, "Vzz_axis": "at 90° to its shortest bond (to O)", "isotope": "11B", "quadrupole_coupling_size_MHz": 2.69, "highest_NQR_line_MHz": 1.35}, "B3": {"Vzz_1e21_V_per_m2": 2.77, "asymmetry": 0.07, "Vzz_axis": "at 88° to its shortest bond (to O)", "isotope": "11B", "quadrupole_coupling_size_MHz": 2.72, "highest_NQR_line_MHz": 1.36}, "O1": {"Vzz_1e21_V_per_m2": -7.16, "asymmetry": 0.51, "isotope": "17O", "quadrupole_coupling_size_MHz": 4.43, "highest_NQR_line_MHz": 1.27}, "O2": {"Vzz_1e21_V_per_m2": -6.01, "asymmetry": 0.7, "isotope": "17O", "quadrupole_coupling_size_MHz": 3.72, "highest_NQR_line_MHz": 1.03}, "O3": {"Vzz_1e21_V_per_m2": -6.69, "asymmetry": 0.68, "isotope": "17O", "quadrupole_coupling_size_MHz": 4.14, "highest_NQR_line_MHz": 1.15}, "O4": {"Vzz_1e21_V_per_m2": 5.69, "asymmetry": 0.94, "isotope": "17O", "quadrupole_coupling_size_MHz": 3.52, "highest_NQR_line_MHz": 0.94}, "O5": {"Vzz_1e21_V_per_m2": -7.37, "asymmetry": 0.46, "isotope": "17O", "quadrupole_coupling_size_MHz": 4.56, "highest_NQR_line_MHz": 1.32}, "O6": {"Vzz_1e21_V_per_m2": -6.66, "asymmetry": 0.81, "isotope": "17O", "quadrupole_coupling_size_MHz": 4.12, "highest_NQR_line_MHz": 1.13}, "O7": {"Vzz_1e21_V_per_m2": -4.91, "asymmetry": 0.78, "isotope": "17O", "quadrupole_coupling_size_MHz": 3.04, "highest_NQR_line_MHz": 0.834}}}, "ground_state": {"method": "r²SCAN+U", "program": "our DFT code", "energy_above_hull_meV_per_atom": 18, "magnetic_order_without_4f_moments": "antiferromagnetic"}, "notes_on_the_results": {"notes": ["In 10²¹ V/m², Vzz comes out as −7.9 (asymmetry 0.40) at Tb. That isn't given as a value, since the 4f electrons are frozen as a round shell, which leaves out their own gradient.", "By Löwdin's projections, B1's p orbital along the axis of Vzz holds 0.50 electrons, and the two across it 0.63 each on average; B2's p orbital along the axis of Vzz holds 0.52 electrons, and the two across it 0.64 each on average; B3's p orbital along the axis of Vzz holds 0.52 electrons, and the two across it 0.64 each on average. These counts move charge from anions to cations, so they compare only between sites with like neighbours, and to about 0.03 electron. In our tests an imbalance of under 0.2 electron followed the gradient poorly.", "Where the asymmetry is near 1, Vzz's sign and axis say little."]}, "run_times": {"this_property": ["Our DFT code, r²SCAN+U single point with electric field gradients (120 atoms, 36 k-points, spin-polarised): 4.0 min on 16 vCPUs (Intel Xeon).", "Our DFT code, r²SCAN+U single point (120 atoms, 36 k-points, spin-polarised): 4.7 min on 16 vCPUs (Intel Xeon).", "Together these used 2.3 vCPU-hours."]}}